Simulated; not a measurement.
{"material": "amorphous SiO₂/largely crystalline HfO₂ with an oxide layer of 50% Ba and 50% La", "family": "dipole layers between amorphous silica and largely crystalline hafnia", "design": {"dopant": "Ba", "codopant": "La", "share": 50}, "added_cations_1e14_per_cm2": {"Ba": 3.63, "La": 3.63}, "method": "Learned potentials made this structure. NEP89 quenched the two films, and PET-MAD relaxed them, and then, with every mass set to 25 u, melted the middle of the stack at 5000 K, held it at 3200 K for 4.5 ps, cooled it to 1400 K in 9 ps and then to 100 K, and relaxed it. r²SCAN in our DFT code at 500 eV (PAW, Γ point, dipole correction) then relaxed it for up to 12 steps, towards 0.12 eV/Å. Atoms tagged 0 stayed where the potentials put them, and those tagged 2 moved as one body. The undoped stacks' and crystalline oxides' values were calculated beforehand in our DFT code, with the same PAW files. A threshold shift is the vacuum step of a blank, which is the same stack with a layer of HfO₂, less this stack's.", "check_against_measurements": {"summary": "This method missed its check against measured shifts twice. At first, against the stack with no layer, only three of La, Al, Y, Mg and Sc had the right sign, where four were asked. The blank was brought in after that, and Ti, Ta, Sr and three lanthanides were tried, the last with Y standing in for them in the melt. Differences between layers were then 0.32 V off (root mean square), where 0.25 was allowed and predicting no change gives 0.44. Against the blank, ten of the 11 shifts were too negative, and two of the three measured as positive weren't reproduced. The most negative shift was about twice the largest reported for it, and for the four new elements with negative measured shifts, differences were no better than predicting none. So the check supports a large change's direction, and not its size. Most measured doses are unknown, and two values are inferred from abstracts. The other elements, and the gap, thickness and energy, are unchecked.", "properties": {"threshold shift": {"bar": "missed, with differences between layers 0.32 V off, where 0.25 was allowed and predicting no change gives 0.44, and two of three measured positive shifts not reproduced", "least_change_taken_as_resolved": "0.75 V"}}}, "limits": "There is no silicon channel, gate metal or fixed charge, and the layer was put at the interface by hand. The potentials have no explicit long-range electrostatics. PET-MAD's energies favour large dipoles more than r²SCAN's do, so it probably exaggerates differences between layers. The slab's free faces can set its gap. The melt's height is fixed by an assumed volume for each oxide, which the added thickness mostly repeats.", "zero_of_the_shifts": "The blank only adds HfO₂ to HfO₂, which should shift nothing, yet its vacuum step lies 0.26 ± 0.05 V from that of the stack with no layer, for an unknown cause. So the zero of these shifts is unsure by about that much, and those from the blank were mostly more negative than the measured ones.", "cells": 128, "threshold_shift_V": {"mean": -1.017, "standard_error": 0.071}, "added_thickness_angstrom": {"mean": 3.024, "standard_error": 0.024}, "slab_gap_r2SCAN_plus_HSE06_opening_eV": {"mean": 4.833, "standard_error": 0.043}, "energy_per_cation_from_crystalline_oxide_eV": {"mean": -1.061, "standard_error": 0.03}, "single_cells_shifts_V": [-1.17, -2.51, -1.25, -1.06, -0.41, -0.26, -0.15, -1.87, -1.04, -0.85, -1.01, -0.81, -0.89, -2.21, -1.8, -1.63, -1.06, -1.75, -1.53, -0.67, 0.26, -0.94, -0.58, -0.87, -1.5, 0.03, -2.13, -1.23, -0.64, -0.74, -0.74, -1.84, -1.9, -0.88, -0.16, -1.18, 0.18, 0.32, -1.07, -0.95, -0.91, -0.47, -3.1, -0.53, -1.58, -1.22, 0.01, -0.08, -0.52, -0.31, -0.35, -0.52, -1.19, -1.0, -0.8, -1.27, -1.41, -1.35, -0.97, -0.72, -0.15, -1.82, -0.62, -1.87, -1.18, -0.45, -1.74, -2.34, -1.84, -1.91, -1.88, -0.88, 0.35, -0.36, 0.36, -2.34, -0.37, -1.19, -1.22, -2.11, -1.7, -0.1, -2.25, -1.6, -1.62, -0.5, -1.8, 0.2, -2.26, -1.13, -2.04, -2.36, -0.41, 0.25, -3.09, -1.93, -0.31, -0.26, -0.93, -2.51, -2.01, -1.47, 0.34, -0.16, -0.04, -1.25, -0.94, -0.41, -0.29, -1.04, -0.61, -1.32, -0.27, -1.1, 1.32, -0.91, -2.87, -1.36, -1.06, -0.54, -0.45, -1.18, 0.02, -0.41, -0.54, -1.37, -0.58, -0.96], "report": "Means over 128 cells, each ± its standard error. Of its oxygens, 60% also bind Si and 46% Hf. Its depths have a standard deviation of 2.2 Å.\nLa: effective coordination number 5.3, with La–O bonds of 2.42 Å. Of its oxygens, 43% also bind Si and 59% Hf. Its depths have a standard deviation of 2.1 Å.\nAgainst the stack with no layer, Si–O–Si bridges change by −2.0 ± 0.2 a cell, and oxygens on just one Si by +4.1 ± 0.4. Against the blank, whose HfO₂ itself opens about two bridges, they change by +0.0 ± 0.2 and +0.0 ± 0.4.\nThickness added to the stack with no layer: +3.02 ± 0.02 Å. The melt was held 3.08 Å taller, by an assumed 42.5 Å³ for each added cation with its oxygen, so this thickness mostly repeats an input.\nGap of the whole slab: 4.83 ± 0.04 eV, against 5.09 in the blank. It is r²SCAN's mean of 3.86 eV, plus the 0.98 eV that HSE06 adds in 4 of the cells.\nIn r²SCAN the highest filled state lies 94% on O, with 31% in the two unmelted outer layers. In r²SCAN the lowest empty state lies 52% on O, 25% on Hf, 9% on Si, 9% on La, with 51% in the two unmelted outer layers. A state's shares are as our DFT code divides it among the atoms, and another division would give other shares.\nEnergy to take in a cation from BaO (space group 225, relaxed in r²SCAN in VASP) and La₂O₃ (space group 164, relaxed in r²SCAN in VASP): −1.06 ± 0.03 eV. It includes what the fast quench leaves in the glass.\nr²SCAN's root mean square force on the melted atoms was 0.24 eV/Å before it relaxed them. The largest force left in a cell has a median of 0.10 eV/Å, and is at most 5.28.", "run_times": ["melt and quench of 2 cells with the learned potential PET-MAD, 64 runs (162 atoms): 1,986 to 5,332 s each on 4 vCPUs (AMD EPYC, Intel Xeon).", "r²SCAN relaxation in our DFT code, 128 runs (162 atoms): 138 to 1,000 s each on 16 vCPUs (AMD EPYC, Intel Xeon).", "HSE06 single point in our DFT code, 4 runs (162 atoms): 457 to 751 s each on 16 vCPUs (AMD EPYC)."]}